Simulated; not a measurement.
{"formula": "Y3Cu2Zn", "space_group": "P4/mmm", "property": "Bader charges", "method": {"name": "r²SCAN, with Bader's analysis of the density", "program": "our DFT code", "known_error": "In our tests on over 100 crystals, our DFT code's and VASP's mean charges of an element differed by 0.01 e in the median, and by about 0.3 e at most, in perchlorates, where our DFT code's match a calculation with all the electrons."}, "notes": ["A Bader charge is not an oxidation state: in a salt it's usually smaller, and in an alloy it also counts how the atoms share the space.", "Our own script averages the atoms' charges, and gives any maximum of the density on a bond between two like atoms of a non-metal or metalloid to those atoms.", "Electrons between the atoms, as in an electride, count as an atom's unless the density has a maximum there."], "values": {"mean_charges_e": {"Y": 1.5, "Cu": -1.53, "Zn": -1.42}, "mean_basin_volumes_Å3": {"Y": 17.0, "Cu": 25.3, "Zn": 26.5}}, "structure": {"cell": {"a": 3.492, "c": 10.508}, "sites": [["Y", "1a", 0, 0, 0], ["Y", "2g", 0, 0, 0.3273], ["Cu", "2h", 0.5, 0.5, 0.1664], ["Zn", "1d", 0.5, 0.5, 0.5]], "relaxed_in": "r²SCAN", "starting_structure": "a calculated one from the Alexandria database"}, "ground_state": {"method": "r²SCAN", "program": "our DFT code", "energy_above_hull_meV_per_atom": 13, "magnetic_order": "none"}, "run_times": {"this_property": ["Our DFT code, r²SCAN single point with Bader charges (6 atoms, 726 k-points): 16 s on 4 vCPUs (AMD EPYC)."]}}